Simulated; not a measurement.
{"formula": "Sr4PtAu3", "space_group": "Pmm2", "property": "plasma frequency and Fermi velocity", "method": {"name": "r²SCAN", "program": "The DFT code and BoltzTraP2 26.3.1", "known_error": "In our tests on 28 metals, its plasma frequencies missed the measured ones by 13% in the median and were mostly too high, most of all in the magnets Fe and FeSn, at 1.7 and 2.6 times the measured."}, "notes": ["BoltzTraP2 interpolated the bands from 2700 irreducible k-points. The sums over the Fermi surface are at 300 K, without spin–orbit coupling. The plasma frequency is Drude's, unscreened. All electrons are taken to have one mean free path λ, which isn't calculated. Correlations that make electrons heavier are left out."], "structure": {"cell": {"a": 4.301, "b": 4.658, "c": 11.45}, "sites": [["Sr", "1a", 0, 0, 0], ["Sr", "1b", 0, 0.5, 0.2898], ["Sr", "1c", 0.5, 0, 0.5184], ["Sr", "1d", 0.5, 0.5, 0.7862], ["Pt", "1a", 0, 0, 0.7241], ["Au", "1b", 0, 0.5, 0.575], ["Au", "1c", 0.5, 0, 0.2247], ["Au", "1d", 0.5, 0.5, 0.0727]], "relaxed_in": "r²SCAN", "starting_structure": "a calculated one from the Alexandria database"}, "values": {"plasma_frequency_eV": 3.81, "rms_fermi_velocity_1e5_m_per_s": 5.83, "resistivity_times_mean_free_path_1e-16_ohm_m2": 21.4, "lowest_plasma_frequency_eV": 2.86, "highest_plasma_frequency_eV": 4.72, "resistivity_times_mean_free_path_along_best_axis_1e-16_ohm_m2": 14.5, "resistivity_times_mean_free_path_along_worst_axis_1e-16_ohm_m2": 34.7}, "ground_state": {"method": "r²SCAN", "program": "dft", "energy_above_hull_meV_per_atom": 6, "magnetic_order": "none"}, "notes_on_the_results": {"notes": ["The plasma frequency is 4.72 eV along b, 3.61 along a and 2.86 along c, with a root mean square of 3.81. On their own k-mesh, these sums have 0.47 states per eV and atom at the Fermi level.", "The resistivity times λ is 14.5 × 10⁻¹⁶ Ω m² along b, 23.5 along a and 34.7 along c, with a harmonic mean of 21.4."]}, "run_times": {"this_property": ["r²SCAN single point with band energies (8 atoms, 210 k-points, bands at 72 k-points): 41 s on 4 vCPUs (AMD EPYC).", "r²SCAN single point with band energies, 9 runs (8 atoms, 210 k-points): from 16 s (bands at 168 k-points) to 60 s (bands at 1,350 k-points) on 16 vCPUs (AMD EPYC), summing to 4.5 min.", "BoltzTraP2, band interpolation and Boltzmann transport, 5 runs (8 atoms, 4 bands): from 7 s (168 irreducible k-points) to 62 s (2,700 irreducible k-points) on 4 vCPUs (AMD EPYC), summing to 94 s.", "Together these used 81 vCPU-minutes."]}}